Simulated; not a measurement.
{"formula": "La4P3S", "space_group": "Cmmm", "property": "plasma frequency and Fermi velocity", "method": {"name": "r²SCAN+rVV10", "program": "The DFT code and BoltzTraP2 26.3.1", "known_error": "In our tests on 28 metals, its plasma frequencies missed the measured ones by 13% in the median and were mostly too high, most of all in the magnets Fe and FeSn, at 1.7 and 2.6 times the measured."}, "notes": ["BoltzTraP2 interpolated the bands from 432 irreducible k-points. The sums over the Fermi surface are at 300 K, without spin–orbit coupling. The plasma frequency is Drude's, unscreened. All electrons are taken to have one mean free path λ, which isn't calculated. Correlations that make electrons heavier are left out."], "structure": {"cell": {"a": 8.485, "b": 12.002, "c": 4.249}, "sites": [["La", "4g", 0.2539, 0, 0], ["La", "4j", 0, 0.2514, 0.5], ["P", "2c", 0.5, 0, 0.5], ["P", "4e", 0.25, 0.25, 0], ["S", "2d", 0, 0, 0.5]], "relaxed_in": "r²SCAN+rVV10", "starting_structure": "a calculated one from the Alexandria database"}, "values": {"plasma_frequency_eV": 3.43, "rms_fermi_velocity_1e5_m_per_s": 6.99, "resistivity_times_mean_free_path_1e-16_ohm_m2": 29.4, "lowest_plasma_frequency_eV": 3.4, "highest_plasma_frequency_eV": 3.47, "resistivity_times_mean_free_path_along_best_axis_1e-16_ohm_m2": 28.9, "resistivity_times_mean_free_path_along_worst_axis_1e-16_ohm_m2": 30.3}, "ground_state": {"method": "r²SCAN+rVV10", "program": "dft", "energy_above_hull_meV_per_atom": 2, "magnetic_order": "none"}, "notes_on_the_results": {"notes": ["The plasma frequency is 3.47 eV along c, 3.42 along a and 3.40 along b, with a root mean square of 3.43. On their own k-mesh, these sums have 0.25 states per eV and atom at the Fermi level.", "The resistivity times λ is 28.9 × 10⁻¹⁶ Ω m² along c, 28.9 along a and 30.3 along b, with a harmonic mean of 29.4."]}, "run_times": {"this_property": ["r²SCAN+rVV10 single point with band energies, 5 runs (8 atoms, 224 k-points): from 11 s (bands at 64 k-points) to 18 s (bands at 320 k-points) on 16 vCPUs (AMD EPYC), summing to 74 s.", "BoltzTraP2, band interpolation and Boltzmann transport, 3 runs (8 atoms, 2 bands): from 3 s (64 irreducible k-points) to 3 s (432 irreducible k-points) on 4 vCPUs (Intel Xeon), summing to 9 s.", "Together these used 20 vCPU-minutes."]}}